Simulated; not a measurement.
{"formula": "Cu2MgO4", "space_group": "I4_1/a", "property": "core-level binding energy in X-ray photoemission", "of": {"line": "Cu 2p3/2"}, "method": {"name": "HSE06 without the valence electrons' spin–orbit coupling, with a core electron taken out of one atom in a supercell of 112 atoms, and the valence electrons relaxed (ΔSCF)", "program": "dft", "known_error": "In our tests without moments, this calculation in HSE06 put 15 measured lines of elements past Ti too low by 0.4 to 2.8 eV, so only differences between one element's crystals should be set against measurements."}, "notes": ["The hole leaves the supercell charged. The DFT code adds 0.23 eV for its periodic images, with the electrons' permittivity of 7.6 to 12.0 that it gives in r²SCAN.", "Counted from the valence band's top, an energy tells as much of that top as of the atom's charge, and a spectrum that is counted from the Fermi level would lie higher.", "The energies are the calculation's own, with no measured line to set their scale. In the supercell, the DFT code's search for a lower state of the electrons was off. Satellites, vibrations and surfaces are left out.", "The remaining notes are on the crystal's structure and ground state.", "In our tests on oxides and fluorides of Cu or Ag that is beyond divalent, the gap in r²SCAN was typically 45 to 65% narrower than HSE06's, which may itself be too wide."], "caution": "The crystal's structure or ground state is in some doubt; see the notes after the results.", "structure": {"origin_choice": 2, "cell": {"a": 5.368, "c": 9.313}, "sites": [["Cu", "8c", 0, 0, 0], ["Mg", "4b", 0, 0.25, 0.625], ["O", "16f", 0.1569, 0.0468, 0.8272]], "relaxed_in": "r²SCAN", "starting_structure": "a calculated one from the Materials Project"}, "values": {"binding_energy_from_the_valence_band_top_eV": 930.59, "counted_from": "the valence band's top"}, "ground_state": {"method": "r²SCAN", "program": "dft", "energy_above_hull_meV_per_atom": 12, "magnetic_order": "none"}, "notes_on_the_results": {"notes": ["The same calculation in plain r²SCAN gives 936.14 eV. Part of that difference is the core's own, and alike in all of the element's crystals.", "The energies include +0.05 eV, by which a finer search of the k-points moves their zero in the ground state's own functional.", "The remaining notes are on the crystal's structure and ground state.", "The crystal's relaxation moved far from the starting structure."]}, "run_times": {"this_property": ["HSE06 single point (14 atoms, 4×4×4 k-mesh): 14 s on 16 vCPUs (AMD EPYC).", "r²SCAN DFPT permittivity and Born charges with their ground state (14 atoms, 245 k-points, further k-points of its own for the field's response): 8 s on 16 vCPUs (AMD EPYC).", "pydefect, image-charge correction: 1 s on 4 vCPUs (AMD EPYC).", "HSE06 ΔSCF core-level binding energy from a ground state and a spin-polarised core-hole run (112 atoms, 2×2×2 k-mesh): 2.7 h on 32 vCPUs (Intel Xeon).", "r²SCAN single point (14 atoms, 4×4×4 k-mesh): 3 s on 4 vCPUs (AMD EPYC).", "r²SCAN ΔSCF core-level binding energy from a ground state and a spin-polarised core-hole run (112 atoms, 2×2×2 k-mesh): 3.3 min on 16 vCPUs (AMD EPYC).", "Together these used 87 vCPU-hours."]}}